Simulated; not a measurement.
{"formula": "SrRuGa", "space_group": "P4/nmm", "property": "Bader charges", "method": {"name": "r²SCAN, with Bader's analysis of the density", "program": "our DFT code", "known_error": "In our tests on over 100 crystals, our DFT code's and VASP's mean charges of an element differed by 0.01 e in the median, and by about 0.3 e at most, in perchlorates, where our DFT code's match a calculation with all the electrons."}, "notes": ["A Bader charge is not an oxidation state: in a salt it's usually smaller, and in an alloy it also counts how the atoms share the space.", "Our own script averages the atoms' charges, and gives any maximum of the density on a bond between two like atoms of a non-metal or metalloid to those atoms.", "Electrons between the atoms, as in an electride, count as an atom's unless the density has a maximum there."], "values": {"mean_charges_e": {"Sr": 1.25, "Ru": -0.9, "Ga": -0.36}, "mean_basin_volumes_Å3": {"Sr": 22.8, "Ru": 23.7, "Ga": 24.8}}, "structure": {"origin_choice": 2, "cell": {"a": 4.587, "c": 6.78}, "sites": [["Sr", "2c", 0.25, 0.25, 0.3138], ["Ru", "2a", 0.75, 0.25, 0], ["Ga", "2c", 0.25, 0.25, 0.8545]], "relaxed_in": "r²SCAN", "starting_structure": "a calculated one from the Open Quantum Materials Database"}, "ground_state": {"method": "r²SCAN", "program": "our DFT code", "energy_above_hull_meV_per_atom": 14, "magnetic_order": "none"}, "run_times": {"this_property": ["Our DFT code, r²SCAN single point with Bader charges (6 atoms, 640 k-points): 20 s on 4 vCPUs (AMD EPYC)."]}}